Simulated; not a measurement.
{"formula": "NiRuF6", "space_group": "R-3", "property": "Mössbauer parameters", "of": {"nucleus": "99Ru"}, "method": {"name": "r²SCAN", "program": "dft", "known_error": "In our tests its isomer shifts missed 11 measured ones by 0.06 mm/s on average, of a range of 1.9."}, "notes": ["Those differ slightly, which adds to the error of any difference between the runs, and can by itself fail a check.", "The parameters are for atoms at rest. Velocities are for the γ ray of 89.4 keV. They are calculated without the U, on the structure and in the magnetic order that r²SCAN+U gave. The coupling is eQVzz, for the excited level's tabulated quadrupole moment Q of +231 mb (Stone, IAEA, INDC(NDS)-0833, 2021).", "The hyperfine field rests on the calculated magnetic order, leaves out its orbital and dipolar parts, which can be as large, and isn't given as a value. In our tests on two oxides, with parallel spins, it was 0.9 and 2.9 times the measured one.", "The isomer shift is against Ru metal, from the density at the nucleus by a straight line that is fitted to the measured shifts of 11 sites. Four of those are complex ions, which we calculated in salts of our own choice. We haven't compared this nucleus's calculated couplings with measured ones.", "The gradients are those of the magnetic state, whose order, uneven filling of the orbitals or slight distortion can give a site a gradient or an asymmetry that the structure's symmetry forbids.", "The gradient at Ru depends on how its open d shell is filled, which spin–orbit coupling, left out here, can change. In our tests on four salts of Fe with nearly degenerate d orbitals, the splittings were mostly 1.6 to 3 times too large.", "The remaining notes are on the crystal's structure and ground state.", "r²SCAN+U can choose the wrong magnetic order, or give one to a crystal that really has none."], "caution": "The crystal's structure or ground state is in some doubt; see the notes after the results.", "structure": {"cell": {"a": 4.946, "c": 13.698}, "sites": [["Ni", "3a", 0, 0, 0], ["Ru", "3b", 0, 0, 0.5], ["F", "18f", 0.009, 0.3608, 0.2492]], "relaxed_in": "r²SCAN+U (U = 2.4 eV on Ni)", "starting_structure": "a calculated one, made by putting other elements into a structure from the Materials Project or the Crystallography Open Database and relaxing it with the learned potential PET-OMat"}, "values": {"sites": {"Ru": {"isomer_shift_mm_per_s": -0.37, "quadrupole_coupling_mm_per_s": 1.86, "Vzz_1e21_V_per_m2": 24.0, "asymmetry": 0.05, "Vzz_axis": "at 36° to its shortest bond (to F)", "contact_hyperfine_field_T": null}}}, "ground_state": {"method": "r²SCAN+U", "program": "dft", "energy_above_hull_meV_per_atom": 0, "magnetic_order": "antiferromagnetic"}, "notes_on_the_results": {"notes": ["At Ru the calculation gives a contact hyperfine field of size 43.2 T.", "By Löwdin's projections, Ru's d orbitals hold 5.83 electrons, and dxy + dx²−y² − (dxz + dyz)/2 − dz² is +0.68, with z along the axis of Vzz. These counts move charge from anions to cations, so they compare only between sites with like neighbours, and to about 0.03 electron. A positive imbalance makes Vzz more positive, but uneven p orbitals, which aren't counted, often outweigh it.", "The remaining notes are on the crystal's structure and ground state.", "In its magnetic order, a distortion strains the crystal by up to 0.8% and shifts atoms by up to 0.02 Å, which is averaged out in the structure that is given.", "The crystal has moments on Ru, which has no U, and in our tests on such compounds the gap in r²SCAN+U was typically a third of HSE06's.", "The ground state leaves out spin–orbit coupling, which is strong on Ru, and can change or remove the moments, and with them the order and any gap."]}, "run_times": {"this_property": ["r²SCAN single point, 2 runs (16 atoms, spin-polarised): 8 s (60 k-points) and 18 s (200 k-points) on 16 vCPUs (AMD EPYC).", "r²SCAN single point with electric field gradients (16 atoms, 200 k-points, spin-polarised): 29 s on 16 vCPUs (AMD EPYC).", "r²SCAN single point (16 atoms, 200 k-points, spin-polarised): 30 s on 16 vCPUs (AMD EPYC).", "Together these used 23 vCPU-minutes."]}}